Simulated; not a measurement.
{"formula": "Mg3NiCl8", "space_group": "R-3m", "property": "band gap", "method": {"name": "HSE06, without phonons or spin–orbit coupling", "program": "dft", "known_error": "In our tests on 44 magnetic insulators of 3d metals, HSE06 missed the measured gap, mostly an edge of absorption, by 0.7 eV on average, and was usually too wide."}, "notes": ["Whether the gap is direct is judged in the zone of the magnetic cell, which is twice as large as the crystal's primitive cell and folds its bands.", "Excitations within a partly filled d shell can absorb light far below this gap.", "The remaining notes are on the crystal's structure and ground state.", "r²SCAN+U+rVV10 can choose the wrong magnetic order, or give one to a crystal that really has none."], "values": {"band_gap_eV": 4.42, "gap_type": "indirect", "least_direct_gap_eV": 4.51, "sizes_of_the_largest_moments_within_atomic_spheres_μB": {"Ni": 1.69}}, "structure": {"cell": {"a": 7.163, "c": 17.475}, "sites": [["Mg", "9d", 0.5, 0, 0.5], ["Ni", "3b", 0, 0, 0.5], ["Cl", "6c", 0, 0, 0.2452], ["Cl", "18h", 0.1625, 0.8375, 0.5777]], "relaxed_in": "r²SCAN+U+rVV10 (U = 2.4 eV on Ni)", "starting_structure": "a calculated one from the Alexandria database"}, "ground_state": {"method": "r²SCAN+U+rVV10", "program": "dft", "energy_above_hull_meV_per_atom": 6, "band_gap_eV": 3.37, "magnetic_order": "antiferromagnetic"}, "notes_on_the_results": {"notes": ["The remaining notes are on the crystal's structure and ground state.", "The crystal's relaxation began in space group C2/m with 12 atoms in the primitive cell, and ended within 0.03 Å of the higher symmetry of space group R-3m."]}, "run_times": {"this_property": ["HSE06 single point with band energies (24 atoms, 12 k-points, bands at 9 k-points, spin-polarised): 41 s on 16 vCPUs (AMD EPYC)."]}}